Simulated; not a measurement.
{"material": "amorphous Sn₄₆In₃₉Ga₁₅ oxide", "family": "amorphous oxide semiconductors", "design": {"base": "Sn", "second": "Ga", "second_percent": 15, "third": "In", "third_percent": 39, "fourth": null, "fourth_percent": 0}, "nominal_atomic_percent": {"Ga": 5.49, "In": 14.29, "O": 63.37, "Sn": 16.85}, "method": "One cell of this glass, which learned potentials quenched from the melt and DFT then relaxed. One cell's values scatter about the glass's. Springs kept the hot anions from pairing. So fast a quench leaves more disorder than a real glass has, and the composition may really crystallise or unmix. VASP then calculated the cells in r²SCAN+rVV10 at one k-point, without spin. A cell counts as relaxed if no force is over 0.15 eV/Å. A learned potential proposes how the ions follow a strain or a field, and directions in which it slides are pinned. That can leave one cell's modulus a fifth too high. The moduli are Voigt's averages, an upper bound. Neighbours are counted within 1.32 times the cation's usual distance to its three nearest anions, and their means are over the cations. The mean bond length averages each kind of bond's median. The formation energy is from the elements' crystals and molecules, whose runs had their own cutoff and k-meshes, with no correction. The electrons' responses are plain r²SCAN's. The spectrum is of independent electrons on a finer mesh, with the empty bands raised by HSE06's shift. Tauc's line is fitted where α is 30,000 to 200,000 per cm, and no gap is given where it ends well below the cells' lowest transitions. The index is at 633 nm, from ε∞ in a finite field, with that spectrum's dispersion.", "check_against_measurements": {"summary": "Against measurements on dense films and bulk glasses of oxides and oxynitrides, this method's mean error, and its root-mean-square error in a change, were: density 1% low and 5% (45 cases); Young's modulus 18% low and 21% (29 cases); index 1% high and 3% (34 cases); dielectric constant κ 3% low and 37% (76 cases); Tauc gap 13% low and 23% (31 cases, and 1 with no value). Over amorphous materials of all sorts, they were 1% high and 2% for 50 bond lengths, and 1% high and 13% for 53 coordination numbers. No formation energy or thermal conductivity was compared.", "properties": {"density": {"bar": "met", "least_change_taken_as_resolved": "12%"}, "Young's modulus": {"bar": "missed, with an error in a change of 21% (23% among films), against a bar of 11% and 64% for predicting no change", "least_change_taken_as_resolved": "26%"}, "refractive index": {"bar": "missed, with an error in a change of 4.1% among films, against a bar of 3.5% and 19% for predicting no change", "least_change_taken_as_resolved": "7%"}, "dielectric constant κ": {"bar": "missed, with an error in a change of 37% (45% among films), against a bar of 15% and 90% for predicting no change", "least_change_taken_as_resolved": "57%"}, "mean bond length": {"bar": "missed, with an error in a change of 2.7% among films, against a bar of 2% and 22% for predicting no change", "least_change_taken_as_resolved": "4%"}, "mean coordination number": {"bar": "missed, with an error in a change of 13% (15% among films), against a bar of 10% and 69% for predicting no change", "least_change_taken_as_resolved": "17%"}}}, "atoms_in_the_cell": {"Ga": 6, "In": 14, "O": 64, "Sn": 17}, "density_g_per_cm3": 6.494, "youngs_modulus_gpa": 113.95, "mean_coordination": 5.649, "mean_bond_length_angstrom": 2.081, "formation_energy_ev_per_atom": -1.796, "bulk_modulus_gpa": 106.181, "shear_modulus_gpa": 43.126, "failures": [], "structure_from_the_learned_potential": {"cubic_cell_side_angstrom": 10.919, "positions_angstrom": {"Ga": [[7.919, 6.534, 10.891], [3.115, 3.232, 2.275], [6.4, 0.658, 0.201], [9.317, 1.178, 1.331], [4.209, 7.047, 4.358], [8.168, 9.107, 1.432]], "In": [[0.993, 2.576, 10.557], [5.537, 4.488, 5.64], [9.504, 0.528, 4.293], [1.1, 9.175, 4.991], [8.294, 2.404, 8.906], [5.243, 8.218, 0.162], [7.117, 7.865, 4.649], [4.199, 9.52, 7.237], [2.942, 5.212, 10.45], [6.402, 0.899, 6.072], [0.219, 3.832, 3.632], [4.174, 2.022, 8.592], [2.177, 6.827, 2.04], [3.14, 1.607, 5.2]], "O": [[2.013, 9.901, 10.903], [5.272, 8.628, 4.169], [4.987, 0.759, 4.212], [2.139, 1.305, 9.197], [6.247, 5.356, 7.472], [2.085, 2.718, 3.711], [2.971, 10.279, 5.304], [8.336, 8.755, 8.183], [9.412, 5.292, 4.202], [4.851, 0.628, 10.054], [9.208, 5.852, 1.298], [6.09, 5.972, 4.223], [10.047, 2.887, 1.961], [0.136, 0.938, 0.576], [3.832, 3.328, 6.356], [0.701, 5.697, 2.922], [0.661, 7.487, 10.109], [6.634, 2.736, 5.105], [2.494, 0.073, 2.429], [6.793, 9.805, 0.456], [0.268, 10.533, 3.62], [10.146, 2.42, 4.903], [8.033, 1.155, 2.892], [3.834, 5.968, 5.795], [2.113, 9.392, 7.796], [7.521, 4.665, 10.495], [0.9, 4.671, 5.723], [10.411, 10.088, 8.941], [3.863, 4.094, 8.857], [4.758, 3.633, 3.129], [10.744, 10.306, 6.328], [1.536, 1.543, 6.518], [2.84, 2.229, 0.705], [9.547, 4.306, 7.293], [7.987, 1.648, 0.065], [4.148, 6.478, 2.636], [8.96, 6.316, 9.226], [4.402, 9.602, 1.519], [4.571, 0.669, 7.038], [9.507, 10.305, 1.667], [10.67, 7.61, 4.828], [1.184, 3.848, 8.125], [9.772, 3.393, 10.029], [4.949, 4.835, 0.262], [3.233, 7.245, 0.205], [2.549, 4.742, 1.515], [8.214, 6.955, 6.148], [5.374, 1.345, 1.561], [8.04, 10.536, 5.514], [6.252, 2.858, 8.765], [0.904, 4.696, 10.522], [7.504, 0.712, 7.912], [6.577, 6.959, 1.293], [10.892, 6.731, 7.651], [0.476, 8.17, 1.986], [8.851, 8.157, 0.04], [5.896, 8.437, 6.671], [10.102, 1.503, 7.869], [4.292, 8.883, 9.26], [7.16, 3.868, 2.229], [6.337, 6.876, 9.613], [2.725, 6.378, 8.538], [2.671, 8.178, 3.829], [8.425, 8.189, 3.054]], "Sn": [[3.917, 9.923, 3.471], [9.014, 10.47, 7.371], [5.674, 5.312, 2.153], [3.487, 0.308, 0.61], [0.048, 2.933, 6.646], [9.956, 8.131, 9.264], [2.393, 8.248, 9.544], [6.275, 2.188, 3.132], [8.746, 3.951, 0.952], [0.684, 10.151, 1.628], [10.053, 6.013, 5.964], [7.045, 7.223, 7.763], [10.026, 6.869, 2.942], [2.655, 4.93, 7.098], [10.612, 5.106, 8.975], [1.004, 0.184, 7.948], [5.832, 4.716, 9.379]]}}, "structure_relaxed_by_dft": {"cubic_cell_side_angstrom": 10.902, "positions_angstrom": {"Ga": [[7.911, 6.523, 10.871], [3.123, 3.227, 2.271], [6.387, 0.665, 0.184], [9.303, 1.171, 1.325], [4.236, 7.051, 4.356], [8.14, 9.083, 1.432]], "In": [[0.994, 2.58, 10.541], [5.528, 4.485, 5.626], [9.488, 0.503, 4.285], [1.101, 9.149, 4.993], [8.287, 2.421, 8.875], [5.226, 8.206, 0.159], [7.129, 7.918, 4.669], [4.176, 9.515, 7.214], [2.944, 5.199, 10.444], [6.385, 0.882, 6.049], [0.221, 3.817, 3.627], [4.161, 2.021, 8.573], [2.181, 6.808, 2.055], [3.135, 1.604, 5.198]], "O": [[2.001, 9.881, 10.876], [5.281, 8.648, 4.154], [4.98, 0.764, 4.2], [2.135, 1.296, 9.182], [6.23, 5.341, 7.464], [2.084, 2.705, 3.705], [2.97, 10.261, 5.307], [8.308, 8.743, 8.173], [9.391, 5.269, 4.197], [4.837, 0.625, 10.021], [9.196, 5.834, 1.3], [6.094, 5.994, 4.232], [10.035, 2.877, 1.965], [0.145, 0.938, 0.576], [3.821, 3.32, 6.353], [0.704, 5.682, 2.931], [0.654, 7.477, 10.097], [6.625, 2.73, 5.109], [2.488, 0.08, 2.421], [6.782, 9.787, 0.43], [0.276, 10.501, 3.618], [10.128, 2.399, 4.895], [8.014, 1.143, 2.894], [3.82, 5.96, 5.783], [2.087, 9.369, 7.773], [7.516, 4.65, 10.466], [0.902, 4.661, 5.718], [10.382, 10.078, 8.931], [3.855, 4.092, 8.849], [4.76, 3.641, 3.149], [10.707, 10.289, 6.308], [1.53, 1.531, 6.509], [2.848, 2.234, 0.688], [9.522, 4.288, 7.294], [7.982, 1.654, 0.051], [4.163, 6.493, 2.62], [8.942, 6.305, 9.2], [4.397, 9.592, 1.512], [4.56, 0.673, 7.021], [9.492, 10.28, 1.668], [10.641, 7.597, 4.829], [1.182, 3.831, 8.122], [9.767, 3.39, 10.017], [4.956, 4.817, 0.278], [3.23, 7.233, 0.202], [2.553, 4.74, 1.52], [8.196, 6.937, 6.151], [5.367, 1.356, 1.555], [8.004, 10.465, 5.492], [6.24, 2.846, 8.759], [0.904, 4.707, 10.518], [7.488, 0.721, 7.884], [6.584, 6.966, 1.299], [10.88, 6.723, 7.635], [0.483, 8.15, 1.982], [8.859, 8.144, 0.045], [5.877, 8.427, 6.658], [10.081, 1.504, 7.863], [4.285, 8.875, 9.23], [7.159, 3.861, 2.224], [6.317, 6.869, 9.604], [2.714, 6.372, 8.513], [2.672, 8.166, 3.833], [8.415, 8.17, 3.053]], "Sn": [[3.908, 9.915, 3.461], [8.987, 10.448, 7.356], [5.685, 5.319, 2.162], [3.473, 0.307, 0.596], [0.045, 2.923, 6.636], [9.937, 8.119, 9.247], [2.389, 8.226, 9.52], [6.27, 2.189, 3.131], [8.737, 3.937, 0.946], [0.683, 10.131, 1.626], [10.022, 5.999, 5.958], [7.015, 7.211, 7.752], [10.014, 6.855, 2.938], [2.644, 4.922, 7.082], [10.603, 5.105, 8.966], [0.993, 0.183, 7.938], [5.818, 4.702, 9.37]]}}, "run_times": ["melt and quench on the learned potential PET-MAD-S 1.6 (with VASP's single points, to correct its pressure), 6 runs (101 atoms): 3,614 to 9,589 s each on 16 vCPUs (AMD EPYC).", "r²SCAN+rVV10 relaxation in VASP, 6 runs (101 atoms): 1,041 to 4,770 s each on 16 vCPUs (AMD EPYC, Intel Xeon).", "r²SCAN response to a field in VASP, 4 runs (101 atoms): 2,178 to 4,251 s each on 16 vCPUs (AMD EPYC).", "r²SCAN+rVV10 force constants in VASP, 4 runs (101 atoms): 1,299 to 2,459 s each on 16 vCPUs (AMD EPYC).", "r²SCAN+rVV10 elastic constants in VASP, 6 runs (101 atoms): 2,325 to 4,381 s each on 16 vCPUs (AMD EPYC, Intel Xeon).", "HSE06 levels in VASP, 4 runs (101 atoms): 315 to 467 s each on 16 vCPUs (AMD EPYC).", "r²SCAN optical spectrum in VASP, 4 runs (101 atoms): 1,281 to 2,257 s each on 16 vCPUs (AMD EPYC, Intel Xeon)."]}